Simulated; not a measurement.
{"formula": "Ni5RuPt6", "space_group": "Immm", "property": "relaxed structure and formation energy", "method": {"name": "r²SCAN", "program": "dft", "known_error": "On magnetic metals in our tests, it missed measured formation enthalpies by 0.08 eV per atom and volumes by 2% on average. Its competing phases and elements may have used any of our builds. Put on one zero, their energies agreed within 0.13 meV per atom in nine of ten, but about one magnetic run in fifty ended in another state."}, "notes": ["A learned potential took the relaxation's first steps, and DFT finished it. No distortion of lower symmetry was looked for, except any that an order of spins or orbitals brings, so the crystal may be unstable against one.", "The values with spin–orbit coupling rest on a further run, with no atom moved and the spins started along c. All the others leave it out.", "The hull is built from a list of measured and predicted phases of these elements, in the same method. Most of those were relaxed by a learned potential and then loosely by DFT, which in a few left the potential's cell as it was.", "In our tests the cohesive energies of 22 transition metals missed by 0.4 eV per atom on average, and a compound carries its elements' errors in proportion.", "The states at the Fermi level are averaged over about 0.1 eV.", "A label such as Ni1 counts that element's sites, in the structure's order.", "The formation energy is relative to ferromagnetic fcc Ni, hcp Ru and fcc Pt.", "Our list of phases has no other structure of this formula, so none was compared.", "The magnetic orders were compared without spin–orbit coupling, which is strong on Ru, and can change which is lowest.", "r²SCAN can give a metal moments that are too large, or that the real one lacks, and can choose the wrong order."], "values": {"formation_energy_eV_per_atom": -0.088, "energy_above_hull_meV_per_atom": 31, "cohesive_energy_eV_per_atom": 5.39, "band_gap_eV": 0.0, "states_at_fermi_level_per_eV_per_atom": 0.94, "unenhanced_sommerfeld_coefficient_mJ_per_K2_per_mol_of_atoms": 2.22, "density_g_per_cm3": 16.16, "volume_Å3_per_atom": 13.4, "magnetic_order": "ferromagnetic", "kind_of_order_is_decided_in_this_method": true, "net_moment_μB_per_formula_unit": 7.97, "formation_energy_with_spin_orbit_eV_per_atom": -0.082, "band_gap_with_spin_orbit_eV": 0.0, "states_at_fermi_level_with_spin_orbit_per_eV_per_atom": 0.99, "dimensions_of_bonding": 3, "is_polar": false, "nearest_neighbours_Å": {"Ni–Pt": 2.61, "Ni–Ru": 2.67}, "neighbours": {"Ni1": "8 Pt (4 at 2.61 and 4 at 2.64 Å) and 4 Ni at 2.72 Å [cuboctahedron]", "Ni2": "8 Pt (4 at 2.65 and 4 at 2.67 Å), 2 Ru at 2.67 Å and 2 Ni at 2.74 Å [cuboctahedron]", "Ni3": "8 Pt (6 at 2.62 and 2 at 2.65 Å) and 4 Ni (2 at 2.72 and 2 at 2.74 Å) [cuboctahedron]", "Ru": "4 Ni at 2.67 Å and 8 Pt (4 at 2.68 and 4 at 2.69 Å) [cuboctahedron]", "Pt1": "6 Ni (2 at 2.61, 2 at 2.62 and 2 at 2.65 Å), 2 Ru at 2.68 Å and 4 Pt at 2.72 Å [cuboctahedron]", "Pt2": "7 Ni at 2.62 to 2.67 Å, 4 Pt (2 at 2.69 and 2 at 2.72 Å) and 1 Ru at 2.69 Å [cuboctahedron]"}, "shortest_distances_of_other_pairs_Å": {"Ru–Ru": 3.82}, "lowest_mixture_of_other_formulas": [{"formula": "NiPt", "space_group": "P4/mmm", "share_of_atoms": 0.667, "formation_energy_eV_per_atom": -0.132, "structure_is_from": "the Materials Project"}, {"formula": "NiPt2", "space_group": "I4/mmm", "share_of_atoms": 0.25, "formation_energy_eV_per_atom": -0.125, "structure_is_from": "Alexandria"}, {"formula": "Ru", "share_of_atoms": 0.083}], "energy_above_that_mixture_meV_per_atom": 31}, "structure": {"cell": {"a": 3.825, "b": 7.307, "c": 11.513}, "sites": [["Ni", "2a", 0, 0, 0], ["Ni", "4i", 0, 0, 0.3383], ["Ni", "4j", 0.5, 0, 0.1682], ["Ru", "2d", 0.5, 0, 0.5], ["Pt", "4h", 0, 0.2578, 0.5], ["Pt", "8l", 0, 0.2448, 0.1681]], "relaxed_in": "r²SCAN", "before_relaxation": {"source": "a calculated one from the Alexandria database", "space_group": "Immm", "cell": {"a": 3.841, "b": 7.41, "c": 11.54}, "sites": [["Ni", "2a", 0, 0, 0], ["Ni", "4i", 0, 0, 0.3366], ["Ni", "4j", 0.5, 0, 0.1677], ["Ru", "2d", 0.5, 0, 0.5], ["Pt", "4h", 0, 0.2558, 0.5], ["Pt", "8l", 0, 0.2468, 0.1677]]}}, "run_times": {"relaxation_and_ground_state": ["The learned potential PET-OMat, first guess at the structure, which DFT may not use (12 atoms): 10 s on 4 vCPUs (AMD EPYC).", "r²SCAN single point, 11 runs (12 atoms): from 15 s (189 k-points, light settings) to 57 s (189 k-points, spin-polarised, light settings) on 4 vCPUs (Intel Xeon), summing to 7.5 min.", "r²SCAN single point, 22 runs (spin-polarised): from 7 s (12 atoms, 288 k-points, light settings) to 4.5 min (24 atoms, 144 k-points, light settings) on 16 vCPUs, summing to 18 min.", "r²SCAN relaxation, 3 runs (12 atoms, spin-polarised): from 13 s to 54 s (both of those: 288 k-points, 5 steps) on 16 vCPUs, summing to 87 s.", "r²SCAN single point, 2 runs (24 atoms, 150 k-points, spin-polarised, light settings): 5.6 to 13 min each on 16 vCPUs (Intel Xeon).", "r²SCAN single point with band energies (12 atoms, 540 k-points, bands at 233 k-points, spin-polarised): 51 s on 16 vCPUs (Intel Xeon).", "r²SCAN single point with density of states (12 atoms, 135 k-points, 1,080-point k-mesh for the density of states, spin-polarised): 25 s on 16 vCPUs (AMD EPYC).", "r²SCAN+SOC single point with density of states (12 atoms, 135 k-points, 1,080-point k-mesh for the density of states): 56 s on 16 vCPUs (Intel Xeon).", "Together these used 11 vCPU-hours."]}}